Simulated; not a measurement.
{"formula": "Li3Er2YSe6", "space_group": "C2/m", "property": "electric field gradients and quadrupole couplings", "method": {"name": "r²SCAN", "program": "our DFT code", "known_error": "In our tests on 74 crystals, 83 quadrupole couplings of various elements lay typically 10% from the measured ones, and within 25% four times in five, though small ones can be far off."}, "notes": ["The gradients are for atoms at rest. Vzz is the tensor's principal value of largest size. A coupling is the size of eQVzz/h, for the isotope's tabulated quadrupole moment Q (Stone, IAEA, INDC(NDS)-0833, 2021). A site's number counts its element's sites in the structure's order.", "Any hyperfine field from the 4f moments of Er is left out.", "The remaining notes are on the crystal's structure and ground state.", "Er is calculated as trivalent, with its 4f electrons held in the core, so their moment and levels are left out. Its PAW file is pslibrary's, regenerated with an added f projector that was set by agreement with VASP.", "The gap in r²SCAN is usually too narrow, but the 4f levels that are left out, above all Pr's and Tb's, can really lie inside a wide gap, and make the real one narrower still."], "values": {"sites": {"Li1": {"Vzz_1e21_V_per_m2": 0.012, "asymmetry": 0.63, "Vzz_axis": "at 72° to its shortest bond (to Se)", "isotope": "7Li", "quadrupole_coupling_size_MHz": 0.012, "highest_NQR_line_MHz": 0.006}, "Li2": {"Vzz_1e21_V_per_m2": 0.011, "asymmetry": 0.2, "Vzz_axis": "at 62° to its shortest bond (to Se)", "isotope": "7Li", "quadrupole_coupling_size_MHz": 0.01, "highest_NQR_line_MHz": 0.005}, "Er": {"Vzz_1e21_V_per_m2": null}, "Y": {"Vzz_1e21_V_per_m2": 0.57, "asymmetry": 0.12}, "Se1": {"Vzz_1e21_V_per_m2": -0.3, "asymmetry": 0.13}, "Se2": {"Vzz_1e21_V_per_m2": -0.37, "asymmetry": 0.19}}}, "structure": {"cell": {"a": 6.987, "b": 12.101, "c": 6.886, "beta": 109.77}, "sites": [["Li", "2a", 0, 0, 0], ["Li", "4g", 0, 0.333, 0], ["Er", "4h", 0, 0.1666, 0.5], ["Y", "2d", 0, 0.5, 0.5], ["Se", "4i", 0.2474, 0, 0.7504], ["Se", "8j", 0.2486, 0.168, 0.25]], "relaxed_in": "r²SCAN", "starting_structure": "a calculated one from the Alexandria database"}, "ground_state": {"method": "r²SCAN", "program": "our DFT code", "energy_above_hull_meV_per_atom": 0, "magnetic_order_without_4f_moments": "none"}, "notes_on_the_results": {"notes": ["In 10²¹ V/m², Vzz comes out as +0.55 (asymmetry 0.13) at Er. That isn't given as a value, since the 4f electrons are frozen as a round shell, which leaves out their own gradient."]}, "run_times": {"this_property": ["Our DFT code, r²SCAN single point with electric field gradients (12 atoms, 135 k-points): 11 s on 4 vCPUs (AMD EPYC)."]}}